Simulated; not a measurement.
{"material": "amorphous Sr₀.₉Ta₀.₁O₁.₁₅ on 4H-SiC", "family": "amorphous insulators on GaN and silicon carbide", "design": {"channel": "4H-SiC", "host": "Sr", "guest": "Ta", "share": 0.1, "nitrogen": 0}, "what": "one periodic stack of amorphous Sr₀.₉Ta₀.₁O₁.₁₅ and 4H-SiC(0001), with two interfaces", "formula": "Sr39Ta4C120H24O61Si120", "method": "Quenched from the melt with the learned potential PET-MAD, and partly relaxed in r²SCAN with the channel's inner planes held. The barriers use this stack's line-up, HSE06 edges for the channel, and dielectric-dependent PBE0 edges for the vibrating glass. The channel is two mirrored halves, whose backs are capped with hydrogen and face each other across a gap.", "check_against_measurements": {"summary": "Barriers for holes were compared with 18 photoemission values from three groups, mostly of simple oxides on GaN. A change of insulator within one group's values was 0.63 eV off, against 1.03 eV for predicting no change, but among the metal oxides alone it was hardly better than predicting no change. Barriers for electrons failed the same check (1.6 eV off, no better than no change), and oxynitrides, the interface's own dipole and the other properties are unchecked.", "properties": {"barrier for holes": {"bar": "missed, with an error in a change of 0.63 eV, where 0.5 was allowed and predicting no change gives 1.03", "least_change_taken_as_resolved": "0.65 eV"}}, "failed": {"barrier for electrons": "an error in a change of 1.63 eV, against a bar of 0.50 and 1.60 for predicting no change"}}, "known_limit": "Against 12 measured cases on GaN and SiC, ten of this method's conduction edges were within about 0.8 eV, as often high as low. MgO's was about 3 eV too low, and that of an oxide of Al and Ti 1.5 eV too high. So a change in the barrier for electrons between insulators was no better than predicting none.", "caveats": ["By our own rule, a cell is partly crystallised if its cations' strongest Bragg peak is over half a perfect crystal's. Glassy ones have 0.15 to 0.4 of it, and some lie between.", "The hybrid's gaps of these glasses can miss those of real films by about 2 eV either way. Silica's is 9.9 eV against a measured 8.9 (Afanas'ev and Stesmans, 2000), and MgO's barriers on GaN are 2.3 eV for holes and 0.1 for electrons, against a measured 1.2 and 2.8 (Supardan and colleagues, 2019)."], "quench_ps": 13.8, "partly_crystallised": false, "strongest_bragg_peak_of_the_cations": 0.3, "barriers_ev": {"electrons": -0.806, "holes": 2.06}, "r2scan_gap_at_one_k_point_ev": 1.664, "largest_force_left_ev_angstrom": 0.093, "structure_from_learned_potential": {"lattice_angstrom": [[9.228, 5.328, 0.0], [-9.228, 5.328, 0.0], [0.0, 0.0, 49.96]], "sites_fractional": [["Si", 0.994, 0.4974, 0.5479], ["Si", 0.1667, 0.8316, 0.5474], ["Si", 0.0044, 0.9988, 0.55], ["Si", 0.1634, 0.3343, 0.5505], ["Si", 0.3323, 0.6697, 0.55], ["Si", 0.3316, 0.1722, 0.5486], ["Si", 0.5004, 0.5036, 0.5502], ["Si", 0.6716, 0.836, 0.5522], ["Si", 0.5033, 0.0007, 0.539], ["Si", 0.6552, 0.3278, 0.5491], ["Si", 0.8392, 0.669, 0.5499], ["Si", 0.8326, 0.1694, 0.5499], ["C", 0.1659, 0.6659, 0.5357], ["C", 0.3349, 0.0021, 0.5358], ["C", 0.1644, 0.1677, 0.5363], ["C", 0.3324, 0.5025, 0.5373], ["C", 0.5033, 0.8323, 0.5365], ["C", 0.4965, 0.3362, 0.5356], ["C", 0.67, 0.6704, 0.5378], ["C", 0.8353, 0.0011, 0.5379], ["C", 0.6684, 0.1691, 0.5348], ["C", 0.8262, 0.4971, 0.5363], ["C", 0.0023, 0.834, 0.5355], ["C", 0.9982, 0.3324, 0.536], ["Si", 0.1661, 0.6657, 0.4982], ["Si", 0.3327, 0.0006, 0.4972], ["Si", 0.1659, 0.1674, 0.4986], ["Si", 0.3325, 0.4999, 0.4991], ["Si", 0.501, 0.8317, 0.4977], ["Si", 0.4995, 0.3349, 0.4983], ["Si", 0.6677, 0.6675, 0.4993], ["Si", 0.8342, 1.0, 0.4993], ["Si", 0.6684, 0.1685, 0.4971], ["Si", 0.8314, 0.4997, 0.4986], ["Si", 0.9996, 0.833, 0.4982], ["Si", 0.0001, 0.3327, 0.4985], ["C", 0.1667, 0.5, 0.4856], ["C", 0.3333, 0.8333, 0.4856], ["C", 0.1667, 1.0, 0.4856], ["C", 0.3333, 0.3333, 0.4856], ["C", 0.5, 0.6667, 0.4856], ["C", 0.5, 0.1667, 0.4856], ["C", 0.6667, 0.5, 0.4856], ["C", 0.8333, 0.8333, 0.4856], ["C", 0.6667, 1.0, 0.4856], ["C", 0.8333, 0.3333, 0.4856], ["C", 0.0, 0.6667, 0.4856], ["C", 0.0, 0.1667, 0.4856], ["Si", 0.1667, 0.5, 0.4477], ["Si", 0.3333, 0.8333, 0.4477], ["Si", 0.1667, 1.0, 0.4477], ["Si", 0.3333, 0.3333, 0.4477], ["Si", 0.5, 0.6667, 0.4477], ["Si", 0.5, 0.1667, 0.4477], ["Si", 0.6667, 0.5, 0.4477], ["Si", 0.8333, 0.8333, 0.4477], ["Si", 0.6667, 1.0, 0.4477], ["Si", 0.8333, 0.3333, 0.4477], ["Si", 0.0, 0.6667, 0.4477], ["Si", 0.0, 0.1667, 0.4477], ["C", 0.1667, 0.6667, 0.4351], ["C", 0.3333, 0.0, 0.4351], ["C", 0.1667, 0.1667, 0.4351], ["C", 0.3333, 0.5, 0.4351], ["C", 0.5, 0.8333, 0.4351], ["C", 0.5, 0.3333, 0.4351], ["C", 0.6667, 0.6667, 0.4351], ["C", 0.8333, 0.0, 0.4351], ["C", 0.6667, 0.1667, 0.4351], ["C", 0.8333, 0.5, 0.4351], ["C", 0.0, 0.8333, 0.4351], ["C", 0.0, 0.3333, 0.4351], ["Si", 0.1667, 0.6667, 0.3973], ["Si", 0.3333, 0.0, 0.3973], ["Si", 0.1667, 0.1667, 0.3973], ["Si", 0.3333, 0.5, 0.3973], ["Si", 0.5, 0.8333, 0.3973], ["Si", 0.5, 0.3333, 0.3973], ["Si", 0.6667, 0.6667, 0.3973], ["Si", 0.8333, 0.0, 0.3973], ["Si", 0.6667, 0.1667, 0.3973], ["Si", 0.8333, 0.5, 0.3973], ["Si", 0.0, 0.8333, 0.3973], ["Si", 0.0, 0.3333, 0.3973], ["C", 1.0, 0.5, 0.3848], ["C", 0.1667, 0.8333, 0.3848], ["C", 0.0, 0.0, 0.3848], ["C", 0.1667, 0.3333, 0.3848], ["C", 0.3333, 0.6667, 0.3848], ["C", 0.3333, 0.1667, 0.3848], ["C", 0.5, 0.5, 0.3848], ["C", 0.6667, 0.8333, 0.3848], ["C", 0.5, 1.0, 0.3848], ["C", 0.6667, 0.3333, 0.3848], ["C", 0.8333, 0.6667, 0.3848], ["C", 0.8333, 0.1667, 0.3848], ["Si", 1.0, 0.5, 0.3469], ["Si", 0.1667, 0.8333, 0.3469], ["Si", 0.0, 0.0, 0.3469], ["Si", 0.1667, 0.3333, 0.3469], ["Si", 0.3333, 0.6667, 0.3469], ["Si", 0.3333, 0.1667, 0.3469], ["Si", 0.5, 0.5, 0.3469], ["Si", 0.6667, 0.8333, 0.3469], ["Si", 0.5, 1.0, 0.3469], ["Si", 0.6667, 0.3333, 0.3469], ["Si", 0.8333, 0.6667, 0.3469], ["Si", 0.8333, 0.1667, 0.3469], ["C", 0.1667, 0.6667, 0.3343], ["C", 0.3333, 0.0, 0.3343], ["C", 0.1667, 0.1667, 0.3343], ["C", 0.3333, 0.5, 0.3343], ["C", 0.5, 0.8333, 0.3343], ["C", 0.5, 0.3333, 0.3343], ["C", 0.6667, 0.6667, 0.3343], ["C", 0.8333, 0.0, 0.3343], ["C", 0.6667, 0.1667, 0.3343], ["C", 0.8333, 0.5, 0.3343], ["C", 0.0, 0.8333, 0.3343], ["C", 0.0, 0.3333, 0.3343], ["H", 0.1667, 0.6667, 0.3129], ["H", 0.3333, 0.0, 0.3129], ["H", 0.1667, 0.1667, 0.3129], ["H", 0.3333, 0.5, 0.3129], ["H", 0.5, 0.8333, 0.3129], ["H", 0.5, 0.3333, 0.3129], ["H", 0.6667, 0.6667, 0.3129], ["H", 0.8333, 0.0, 0.3129], ["H", 0.6667, 0.1667, 0.3129], ["H", 0.8333, 0.5, 0.3129], ["H", 0.0, 0.8333, 0.3129], ["H", 0.0, 0.3333, 0.3129], ["Si", 0.0032, 0.4987, 0.9975], ["Si", 0.171, 0.8375, 0.9961], ["Si", 0.002, 0.0035, 0.9982], ["Si", 0.1694, 0.3343, 0.9995], ["Si", 0.3424, 0.6676, 0.9993], ["Si", 0.332, 0.1735, 0.9983], ["Si", 0.5029, 0.5014, 0.0115], ["Si", 0.6695, 0.8384, 0.9994], ["Si", 0.502, 1.0, 0.0006], ["Si", 0.6625, 0.3298, 0.9996], ["Si", 0.832, 0.6588, 0.998], ["Si", 0.8309, 0.1643, 0.9999], ["C", 0.1712, 0.6683, 0.0104], ["C", 0.3345, 0.0045, 0.011], ["C", 0.1667, 0.1678, 0.0125], ["C", 0.3342, 0.4997, 0.0141], ["C", 0.503, 0.834, 0.0131], ["C", 0.4998, 0.3328, 0.014], ["C", 0.6705, 0.6705, 0.0123], ["C", 0.8349, 0.0001, 0.0127], ["C", 0.6666, 0.1669, 0.0131], ["C", 0.8341, 0.4964, 0.0118], ["C", 0.9999, 0.8316, 0.0102], ["C", 0.0011, 0.3328, 0.0117], ["Si", 0.1672, 0.6676, 0.049], ["Si", 0.3325, 0.0003, 0.0494], ["Si", 0.1659, 0.166, 0.05], ["Si", 0.3317, 0.4997, 0.0517], ["Si", 0.5005, 0.834, 0.0504], ["Si", 0.4995, 0.3313, 0.0516], ["Si", 0.6692, 0.6693, 0.0512], ["Si", 0.8338, 0.0004, 0.0501], ["Si", 0.6672, 0.1669, 0.0504], ["Si", 0.8346, 0.4995, 0.0496], ["Si", 0.0007, 0.8329, 0.0489], ["Si", 0.9997, 0.333, 0.0497], ["C", 0.1667, 0.5, 0.0629], ["C", 0.3333, 0.8333, 0.0629], ["C", 0.1667, 1.0, 0.0629], ["C", 0.3333, 0.3333, 0.0629], ["C", 0.5, 0.6667, 0.0629], ["C", 0.5, 0.1667, 0.0629], ["C", 0.6667, 0.5, 0.0629], ["C", 0.8333, 0.8333, 0.0629], ["C", 0.6667, 1.0, 0.0629], ["C", 0.8333, 0.3333, 0.0629], ["C", 0.0, 0.6667, 0.0629], ["C", 0.0, 0.1667, 0.0629], ["Si", 0.1667, 0.5, 0.1008], ["Si", 0.3333, 0.8333, 0.1008], ["Si", 0.1667, 1.0, 0.1008], ["Si", 0.3333, 0.3333, 0.1008], ["Si", 0.5, 0.6667, 0.1008], ["Si", 0.5, 0.1667, 0.1008], ["Si", 0.6667, 0.5, 0.1008], ["Si", 0.8333, 0.8333, 0.1008], ["Si", 0.6667, 1.0, 0.1008], ["Si", 0.8333, 0.3333, 0.1008], ["Si", 0.0, 0.6667, 0.1008], ["Si", 0.0, 0.1667, 0.1008], ["C", 0.1667, 0.6667, 0.1134], ["C", 0.3333, 0.0, 0.1134], ["C", 0.1667, 0.1667, 0.1134], ["C", 0.3333, 0.5, 0.1134], ["C", 0.5, 0.8333, 0.1134], ["C", 0.5, 0.3333, 0.1134], ["C", 0.6667, 0.6667, 0.1134], ["C", 0.8333, 0.0, 0.1134], ["C", 0.6667, 0.1667, 0.1134], ["C", 0.8333, 0.5, 0.1134], ["C", 0.0, 0.8333, 0.1134], ["C", 0.0, 0.3333, 0.1134], ["Si", 0.1667, 0.6667, 0.1512], ["Si", 0.3333, 0.0, 0.1512], ["Si", 0.1667, 0.1667, 0.1512], ["Si", 0.3333, 0.5, 0.1512], ["Si", 0.5, 0.8333, 0.1512], ["Si", 0.5, 0.3333, 0.1512], ["Si", 0.6667, 0.6667, 0.1512], ["Si", 0.8333, 0.0, 0.1512], ["Si", 0.6667, 0.1667, 0.1512], ["Si", 0.8333, 0.5, 0.1512], ["Si", 0.0, 0.8333, 0.1512], ["Si", 0.0, 0.3333, 0.1512], ["C", 1.0, 0.5, 0.1637], ["C", 0.1667, 0.8333, 0.1637], ["C", 0.0, 0.0, 0.1637], ["C", 0.1667, 0.3333, 0.1637], ["C", 0.3333, 0.6667, 0.1637], ["C", 0.3333, 0.1667, 0.1637], ["C", 0.5, 0.5, 0.1637], ["C", 0.6667, 0.8333, 0.1637], ["C", 0.5, 1.0, 0.1637], ["C", 0.6667, 0.3333, 0.1637], ["C", 0.8333, 0.6667, 0.1637], ["C", 0.8333, 0.1667, 0.1637], ["Si", 1.0, 0.5, 0.2016], ["Si", 0.1667, 0.8333, 0.2016], ["Si", 0.0, 0.0, 0.2016], ["Si", 0.1667, 0.3333, 0.2016], ["Si", 0.3333, 0.6667, 0.2016], ["Si", 0.3333, 0.1667, 0.2016], ["Si", 0.5, 0.5, 0.2016], ["Si", 0.6667, 0.8333, 0.2016], ["Si", 0.5, 1.0, 0.2016], ["Si", 0.6667, 0.3333, 0.2016], ["Si", 0.8333, 0.6667, 0.2016], ["Si", 0.8333, 0.1667, 0.2016], ["C", 0.1667, 0.6667, 0.2142], ["C", 0.3333, 0.0, 0.2142], ["C", 0.1667, 0.1667, 0.2142], ["C", 0.3333, 0.5, 0.2142], ["C", 0.5, 0.8333, 0.2142], ["C", 0.5, 0.3333, 0.2142], ["C", 0.6667, 0.6667, 0.2142], ["C", 0.8333, 0.0, 0.2142], ["C", 0.6667, 0.1667, 0.2142], ["C", 0.8333, 0.5, 0.2142], ["C", 0.0, 0.8333, 0.2142], ["C", 0.0, 0.3333, 0.2142], ["H", 0.1667, 0.6667, 0.2356], ["H", 0.3333, 0.0, 0.2356], ["H", 0.1667, 0.1667, 0.2356], ["H", 0.3333, 0.5, 0.2356], ["H", 0.5, 0.8333, 0.2356], ["H", 0.5, 0.3333, 0.2356], ["H", 0.6667, 0.6667, 0.2356], ["H", 0.8333, 0.0, 0.2356], ["H", 0.6667, 0.1667, 0.2356], ["H", 0.8333, 0.5, 0.2356], ["H", 0.0, 0.8333, 0.2356], ["H", 0.0, 0.3333, 0.2356], ["Sr", 0.0841, 0.3645, 0.6775], ["O", 0.8669, 0.6848, 0.5825], ["Ta", 0.7047, 0.5788, 0.8854], ["O", 0.3253, 0.1637, 0.5805], ["O", 0.4275, 0.4129, 0.8755], ["Sr", 0.2027, 0.7793, 0.6642], ["O", 0.9933, 0.5326, 0.8242], ["O", 0.7001, 0.6566, 0.8529], ["O", 0.8942, 0.6612, 0.8982], ["O", 0.6126, 0.6192, 0.9134], ["Sr", 0.5306, 0.1934, 0.7902], ["O", 0.9733, 0.7609, 0.783], ["O", 0.2114, 0.9846, 0.6287], ["O", 0.6338, 0.4651, 0.7757], ["Sr", 0.3991, 0.9868, 0.7304], ["O", 0.6758, 0.389, 0.8828], ["O", 0.9396, 0.1098, 0.6961], ["O", 0.4543, 0.1113, 0.8828], ["Sr", 0.3014, 0.9115, 0.8524], ["O", 0.3415, 0.4101, 0.7112], ["O", 0.9589, 0.0087, 0.7551], ["O", 0.3409, 0.6948, 0.5821], ["Sr", 0.7998, 0.4228, 0.9374], ["O", 0.3691, 0.6528, 0.968], ["Sr", 0.6794, 0.0788, 0.8784], ["O", 0.8157, 0.1504, 0.9675], ["Sr", 0.881, 0.8655, 0.68], ["Sr", 0.783, 0.428, 0.6776], ["Sr", 0.9679, 0.4795, 0.8705], ["Sr", 0.5565, 0.8918, 0.806], ["O", 0.5631, 0.3311, 0.8304], ["Sr", 0.8691, 0.822, 0.9365], ["O", 0.5133, 0.9913, 0.9683], ["Sr", 0.4869, 0.7708, 0.6228], ["O", 0.7609, 0.628, 0.7095], ["Ta", 0.0493, 0.8427, 0.6092], ["Sr", 0.4059, 0.6616, 0.7366], ["O", 0.6695, 0.8399, 0.5851], ["Sr", 0.5405, 0.3784, 0.7317], ["O", 0.2426, 0.7387, 0.7463], ["Sr", 0.2151, 0.6711, 0.9381], ["O", 0.3441, 0.1579, 0.7564], ["O", 0.2732, 0.1411, 0.8489], ["Sr", 0.0104, 0.2101, 0.9389], ["O", 0.3416, 0.2067, 0.9666], ["Sr", 0.4479, 0.679, 0.8842], ["O", 0.1597, 0.3355, 0.5831], ["Sr", 0.5059, 0.5543, 0.6753], ["Sr", 0.6747, 0.0337, 0.6764], ["O", 0.3124, 0.5217, 0.6442], ["O", 0.8636, 0.269, 0.6492], ["O", 0.6206, 0.2882, 0.5804], ["O", 0.5834, 0.2108, 0.7009], ["Sr", 0.7688, 0.7418, 0.7581], ["Sr", 0.4133, 0.0847, 0.937], ["Sr", 0.0293, 0.6998, 0.7255], ["Sr", 0.8026, 0.3626, 0.6105], ["O", 0.0049, 0.494, 0.9649], ["O", 0.524, 0.689, 0.7793], ["Sr", 0.7978, 0.0853, 0.7405], ["Sr", 0.1552, 0.1396, 0.7227], ["O", 0.1797, 0.8447, 0.58], ["O", 0.1877, 0.5343, 0.8937], ["O", 0.7996, 0.9918, 0.9178], ["Sr", 0.1515, 0.5263, 0.6097], ["O", 0.677, 0.1594, 0.9244], ["O", 0.9121, 0.2407, 0.8571], ["O", 0.8141, 0.1728, 0.5819], ["Sr", 0.1333, 0.042, 0.789], ["O", 0.4617, 0.9624, 0.6449], ["O", 0.5038, 0.5068, 0.5826], ["O", 0.012, 0.9839, 0.5827], ["O", 0.6283, 0.3159, 0.9682], ["Ta", 0.4601, 0.2651, 0.8624], ["O", 0.1846, 0.8481, 0.9636], ["Sr", 0.8706, 0.0454, 0.6125], ["O", 0.7142, 0.1275, 0.7846], ["Sr", 0.3392, 0.3308, 0.6119], ["O", 0.4876, 0.8629, 0.9194], ["Sr", 0.1628, 0.7111, 0.7911], ["O", 0.8034, 0.6327, 0.9662], ["O", 0.6578, 0.8005, 0.6558], ["Sr", 0.4453, 0.4798, 0.9519], ["O", 0.577, 0.9021, 0.7205], ["O", 0.0044, 0.0186, 0.966], ["O", 0.0395, 0.5587, 0.6897], ["Sr", 0.4093, 0.144, 0.6655], ["Sr", 0.7995, 0.5753, 0.8137], ["O", 0.1927, 0.3565, 0.9676], ["Sr", 0.433, 0.4591, 0.8002], ["O", 0.571, 0.4019, 0.6463], ["Sr", 0.42, 0.0298, 0.5987], ["O", 0.9116, 0.8552, 0.6312], ["O", 0.0335, 0.6772, 0.6272], ["O", 0.1896, 0.941, 0.698], ["O", 0.4984, 0.8672, 0.853], ["O", 0.9822, 0.4933, 0.5795], ["Sr", 0.1598, 0.2924, 0.8578], ["O", 0.1733, 0.3018, 0.81], ["Sr", 0.9375, 0.2891, 0.8095], ["Sr", 0.6905, 0.6352, 0.6149], ["Ta", 0.6517, 0.985, 0.9406], ["O", 0.3488, 0.9434, 0.8065], ["O", 0.675, 0.8445, 0.9665]]}, "structure_after_r2scan": {"lattice_angstrom": [[9.228, 5.328, 0.0], [-9.228, 5.328, 0.0], [0.0, 0.0, 49.96]], "sites_fractional": [["Si", 0.9927, 0.4965, 0.5477], ["Si", 0.1649, 0.8301, 0.5474], ["Si", 0.0033, 0.9979, 0.5497], ["Si", 0.1619, 0.3327, 0.5502], ["Si", 0.3306, 0.6685, 0.5496], ["Si", 0.3308, 0.1715, 0.5482], ["Si", 0.4985, 0.5024, 0.5501], ["Si", 0.6698, 0.8352, 0.5519], ["Si", 0.502, 0.0001, 0.5389], ["Si", 0.6543, 0.328, 0.5488], ["Si", 0.8378, 0.6682, 0.5497], ["Si", 0.8312, 0.1689, 0.5496], ["C", 0.1644, 0.6649, 0.5357], ["C", 0.3335, 0.001, 0.5357], ["C", 0.1635, 0.1669, 0.5362], ["C", 0.3311, 0.5014, 0.5372], ["C", 0.5019, 0.832, 0.5365], ["C", 0.4956, 0.3359, 0.5355], ["C", 0.6685, 0.6693, 0.5379], ["C", 0.8343, 0.0007, 0.538], ["C", 0.6668, 0.1684, 0.5348], ["C", 0.8257, 0.4969, 0.5362], ["C", 0.001, 0.8332, 0.5355], ["C", 0.9973, 0.3319, 0.5359], ["Si", 0.1656, 0.6653, 0.4982], ["Si", 0.3326, 0.0004, 0.4971], ["Si", 0.1658, 0.1674, 0.4986], ["Si", 0.3321, 0.4995, 0.4991], ["Si", 0.5008, 0.8318, 0.4976], ["Si", 0.4993, 0.335, 0.4983], ["Si", 0.6676, 0.6673, 0.4993], ["Si", 0.8342, 0.9999, 0.4993], ["Si", 0.6681, 0.1682, 0.497], ["Si", 0.8311, 0.4997, 0.4986], ["Si", 0.9994, 0.8327, 0.4982], ["Si", 1.0, 0.3325, 0.4985], ["C", 0.1667, 0.5, 0.4856], ["C", 0.3333, 0.8333, 0.4856], ["C", 0.1667, 1.0, 0.4856], ["C", 0.3333, 0.3333, 0.4856], ["C", 0.5, 0.6667, 0.4856], ["C", 0.5, 0.1667, 0.4856], ["C", 0.6667, 0.5, 0.4856], ["C", 0.8333, 0.8333, 0.4856], ["C", 0.6667, 1.0, 0.4856], ["C", 0.8333, 0.3333, 0.4856], ["C", 0.0, 0.6667, 0.4856], ["C", 0.0, 0.1667, 0.4856], ["Si", 0.1667, 0.5, 0.4477], ["Si", 0.3333, 0.8333, 0.4477], ["Si", 0.1667, 1.0, 0.4477], ["Si", 0.3333, 0.3333, 0.4477], ["Si", 0.5, 0.6667, 0.4477], ["Si", 0.5, 0.1667, 0.4477], ["Si", 0.6667, 0.5, 0.4477], ["Si", 0.8333, 0.8333, 0.4477], ["Si", 0.6667, 1.0, 0.4477], ["Si", 0.8333, 0.3333, 0.4477], ["Si", 0.0, 0.6667, 0.4477], ["Si", 0.0, 0.1667, 0.4477], ["C", 0.1667, 0.6667, 0.4351], ["C", 0.3333, 0.0, 0.4351], ["C", 0.1667, 0.1667, 0.4351], ["C", 0.3333, 0.5, 0.4351], ["C", 0.5, 0.8333, 0.4351], ["C", 0.5, 0.3333, 0.4351], ["C", 0.6667, 0.6667, 0.4351], ["C", 0.8333, 0.0, 0.4351], ["C", 0.6667, 0.1667, 0.4351], ["C", 0.8333, 0.5, 0.4351], ["C", 0.0, 0.8333, 0.4351], ["C", 0.0, 0.3333, 0.4351], ["Si", 0.1667, 0.6667, 0.3973], ["Si", 0.3333, 0.0, 0.3973], ["Si", 0.1667, 0.1667, 0.3973], ["Si", 0.3333, 0.5, 0.3973], ["Si", 0.5, 0.8333, 0.3973], ["Si", 0.5, 0.3333, 0.3973], ["Si", 0.6667, 0.6667, 0.3973], ["Si", 0.8333, 0.0, 0.3973], ["Si", 0.6667, 0.1667, 0.3973], ["Si", 0.8333, 0.5, 0.3973], ["Si", 0.0, 0.8333, 0.3973], ["Si", 0.0, 0.3333, 0.3973], ["C", 1.0, 0.5, 0.3848], ["C", 0.1667, 0.8333, 0.3848], ["C", 0.0, 0.0, 0.3848], ["C", 0.1667, 0.3333, 0.3848], ["C", 0.3333, 0.6667, 0.3848], ["C", 0.3333, 0.1667, 0.3848], ["C", 0.5, 0.5, 0.3848], ["C", 0.6667, 0.8333, 0.3848], ["C", 0.5, 1.0, 0.3848], ["C", 0.6667, 0.3333, 0.3848], ["C", 0.8333, 0.6667, 0.3848], ["C", 0.8333, 0.1667, 0.3848], ["Si", 1.0, 0.5, 0.3469], ["Si", 0.1667, 0.8333, 0.3469], ["Si", 0.0, 0.0, 0.3469], ["Si", 0.1667, 0.3333, 0.3469], ["Si", 0.3333, 0.6667, 0.3469], ["Si", 0.3333, 0.1667, 0.3469], ["Si", 0.5, 0.5, 0.3469], ["Si", 0.6667, 0.8333, 0.3469], ["Si", 0.5, 1.0, 0.3469], ["Si", 0.6667, 0.3333, 0.3469], ["Si", 0.8333, 0.6667, 0.3469], ["Si", 0.8333, 0.1667, 0.3469], ["C", 0.1667, 0.6667, 0.3343], ["C", 0.3333, 0.0, 0.3343], ["C", 0.1667, 0.1667, 0.3343], ["C", 0.3333, 0.5, 0.3343], ["C", 0.5, 0.8333, 0.3343], ["C", 0.5, 0.3333, 0.3343], ["C", 0.6667, 0.6667, 0.3343], ["C", 0.8333, 0.0, 0.3343], ["C", 0.6667, 0.1667, 0.3343], ["C", 0.8333, 0.5, 0.3343], ["C", 0.0, 0.8333, 0.3343], ["C", 0.0, 0.3333, 0.3343], ["H", 0.1667, 0.6667, 0.3129], ["H", 0.3333, 0.0, 0.3129], ["H", 0.1667, 0.1667, 0.3129], ["H", 0.3333, 0.5, 0.3129], ["H", 0.5, 0.8333, 0.3129], ["H", 0.5, 0.3333, 0.3129], ["H", 0.6667, 0.6667, 0.3129], ["H", 0.8333, 0.0, 0.3129], ["H", 0.6667, 0.1667, 0.3129], ["H", 0.8333, 0.5, 0.3129], ["H", 0.0, 0.8333, 0.3129], ["H", 0.0, 0.3333, 0.3129], ["Si", 0.0028, 0.4973, 0.998], ["Si", 0.1703, 0.8357, 0.9962], ["Si", 0.0013, 0.0015, 0.9982], ["Si", 0.1688, 0.3326, 0.9997], ["Si", 0.3421, 0.6661, 0.9996], ["Si", 0.3308, 0.1714, 0.9984], ["Si", 0.5025, 0.5003, 0.0116], ["Si", 0.669, 0.8366, 0.9998], ["Si", 0.502, 0.9983, 0.0007], ["Si", 0.6617, 0.3281, 0.9999], ["Si", 0.8308, 0.6568, 0.9984], ["Si", 0.8308, 0.163, 1.0], ["C", 0.1708, 0.6671, 0.0104], ["C", 0.3345, 0.0029, 0.0109], ["C", 0.1658, 0.1657, 0.0125], ["C", 0.3338, 0.4983, 0.0141], ["C", 0.5026, 0.8328, 0.0132], ["C", 0.4991, 0.3317, 0.0139], ["C", 0.67, 0.669, 0.0125], ["C", 0.8348, 0.999, 0.0127], ["C", 0.6664, 0.1654, 0.013], ["C", 0.8337, 0.4948, 0.0118], ["C", 0.9994, 0.8302, 0.0101], ["C", 0.0006, 0.3313, 0.0117], ["Si", 0.1674, 0.6676, 0.0491], ["Si", 0.3324, 0.0, 0.0493], ["Si", 0.1656, 0.1655, 0.0499], ["Si", 0.3316, 0.4993, 0.0518], ["Si", 0.5004, 0.8339, 0.0504], ["Si", 0.4993, 0.3312, 0.0517], ["Si", 0.6689, 0.669, 0.0514], ["Si", 0.8337, 0.0003, 0.0501], ["Si", 0.6673, 0.1667, 0.0503], ["Si", 0.8345, 0.499, 0.0497], ["Si", 0.0006, 0.8326, 0.0489], ["Si", 0.9995, 0.3323, 0.0497], ["C", 0.1667, 0.5, 0.0629], ["C", 0.3333, 0.8333, 0.0629], ["C", 0.1667, 1.0, 0.0629], ["C", 0.3333, 0.3333, 0.0629], ["C", 0.5, 0.6667, 0.0629], ["C", 0.5, 0.1667, 0.0629], ["C", 0.6667, 0.5, 0.0629], ["C", 0.8333, 0.8333, 0.0629], ["C", 0.6667, 1.0, 0.0629], ["C", 0.8333, 0.3333, 0.0629], ["C", 0.0, 0.6667, 0.0629], ["C", 0.0, 0.1667, 0.0629], ["Si", 0.1667, 0.5, 0.1008], ["Si", 0.3333, 0.8333, 0.1008], ["Si", 0.1667, 1.0, 0.1008], ["Si", 0.3333, 0.3333, 0.1008], ["Si", 0.5, 0.6667, 0.1008], ["Si", 0.5, 0.1667, 0.1008], ["Si", 0.6667, 0.5, 0.1008], ["Si", 0.8333, 0.8333, 0.1008], ["Si", 0.6667, 1.0, 0.1008], ["Si", 0.8333, 0.3333, 0.1008], ["Si", 0.0, 0.6667, 0.1008], ["Si", 0.0, 0.1667, 0.1008], ["C", 0.1667, 0.6667, 0.1134], ["C", 0.3333, 0.0, 0.1134], ["C", 0.1667, 0.1667, 0.1134], ["C", 0.3333, 0.5, 0.1134], ["C", 0.5, 0.8333, 0.1134], ["C", 0.5, 0.3333, 0.1134], ["C", 0.6667, 0.6667, 0.1134], ["C", 0.8333, 0.0, 0.1134], ["C", 0.6667, 0.1667, 0.1134], ["C", 0.8333, 0.5, 0.1134], ["C", 0.0, 0.8333, 0.1134], ["C", 0.0, 0.3333, 0.1134], ["Si", 0.1667, 0.6667, 0.1512], ["Si", 0.3333, 0.0, 0.1512], ["Si", 0.1667, 0.1667, 0.1512], ["Si", 0.3333, 0.5, 0.1512], ["Si", 0.5, 0.8333, 0.1512], ["Si", 0.5, 0.3333, 0.1512], ["Si", 0.6667, 0.6667, 0.1512], ["Si", 0.8333, 0.0, 0.1512], ["Si", 0.6667, 0.1667, 0.1512], ["Si", 0.8333, 0.5, 0.1512], ["Si", 0.0, 0.8333, 0.1512], ["Si", 0.0, 0.3333, 0.1512], ["C", 1.0, 0.5, 0.1637], ["C", 0.1667, 0.8333, 0.1637], ["C", 0.0, 0.0, 0.1637], ["C", 0.1667, 0.3333, 0.1637], ["C", 0.3333, 0.6667, 0.1637], ["C", 0.3333, 0.1667, 0.1637], ["C", 0.5, 0.5, 0.1637], ["C", 0.6667, 0.8333, 0.1637], ["C", 0.5, 1.0, 0.1637], ["C", 0.6667, 0.3333, 0.1637], ["C", 0.8333, 0.6667, 0.1637], ["C", 0.8333, 0.1667, 0.1637], ["Si", 1.0, 0.5, 0.2016], ["Si", 0.1667, 0.8333, 0.2016], ["Si", 0.0, 0.0, 0.2016], ["Si", 0.1667, 0.3333, 0.2016], ["Si", 0.3333, 0.6667, 0.2016], ["Si", 0.3333, 0.1667, 0.2016], ["Si", 0.5, 0.5, 0.2016], ["Si", 0.6667, 0.8333, 0.2016], ["Si", 0.5, 1.0, 0.2016], ["Si", 0.6667, 0.3333, 0.2016], ["Si", 0.8333, 0.6667, 0.2016], ["Si", 0.8333, 0.1667, 0.2016], ["C", 0.1667, 0.6667, 0.2142], ["C", 0.3333, 0.0, 0.2142], ["C", 0.1667, 0.1667, 0.2142], ["C", 0.3333, 0.5, 0.2142], ["C", 0.5, 0.8333, 0.2142], ["C", 0.5, 0.3333, 0.2142], ["C", 0.6667, 0.6667, 0.2142], ["C", 0.8333, 0.0, 0.2142], ["C", 0.6667, 0.1667, 0.2142], ["C", 0.8333, 0.5, 0.2142], ["C", 0.0, 0.8333, 0.2142], ["C", 0.0, 0.3333, 0.2142], ["H", 0.1667, 0.6667, 0.2356], ["H", 0.3333, 0.0, 0.2356], ["H", 0.1667, 0.1667, 0.2356], ["H", 0.3333, 0.5, 0.2356], ["H", 0.5, 0.8333, 0.2356], ["H", 0.5, 0.3333, 0.2356], ["H", 0.6667, 0.6667, 0.2356], ["H", 0.8333, 0.0, 0.2356], ["H", 0.6667, 0.1667, 0.2356], ["H", 0.8333, 0.5, 0.2356], ["H", 0.0, 0.8333, 0.2356], ["H", 0.0, 0.3333, 0.2356], ["Sr", 0.0708, 0.3568, 0.6773], ["O", 0.8643, 0.6836, 0.5824], ["Ta", 0.7044, 0.5657, 0.8851], ["O", 0.3242, 0.1614, 0.5802], ["O", 0.4117, 0.387, 0.8762], ["Sr", 0.1934, 0.7698, 0.6634], ["O", 0.9781, 0.5018, 0.8237], ["O", 0.7056, 0.6502, 0.8531], ["O", 0.8919, 0.6428, 0.8985], ["O", 0.6094, 0.6008, 0.9132], ["Sr", 0.5171, 0.1618, 0.79], ["O", 0.9544, 0.736, 0.7847], ["O", 0.2069, 0.9819, 0.6282], ["O", 0.6278, 0.4392, 0.7742], ["Sr", 0.3867, 0.9717, 0.7296], ["O", 0.6721, 0.3769, 0.8791], ["O", 0.9276, 0.1001, 0.6964], ["O", 0.4545, 0.0964, 0.8821], ["Sr", 0.2942, 0.8898, 0.8541], ["O", 0.3303, 0.3968, 0.7117], ["O", 0.9445, 0.9701, 0.7521], ["O", 0.3388, 0.6922, 0.5819], ["Sr", 0.8019, 0.4205, 0.9386], ["O", 0.3686, 0.6506, 0.9682], ["Sr", 0.6713, 0.0527, 0.8794], ["O", 0.816, 0.1486, 0.9673], ["Sr", 0.8644, 0.8537, 0.68], ["Sr", 0.7706, 0.419, 0.6772], ["Sr", 0.9579, 0.4544, 0.8707], ["Sr", 0.5393, 0.8564, 0.8068], ["O", 0.5373, 0.3065, 0.8283], ["Sr", 0.8679, 0.8155, 0.9371], ["O", 0.5132, 0.9877, 0.9682], ["Sr", 0.4824, 0.7669, 0.6223], ["O", 0.7457, 0.6103, 0.7091], ["Ta", 0.0435, 0.8397, 0.6087], ["Sr", 0.3875, 0.6439, 0.7356], ["O", 0.6677, 0.8393, 0.585], ["Sr", 0.5298, 0.3603, 0.7305], ["O", 0.2268, 0.7247, 0.7464], ["Sr", 0.2126, 0.6669, 0.9388], ["O", 0.3322, 0.1443, 0.7572], ["O", 0.2607, 0.1137, 0.8508], ["Sr", 0.0126, 0.2076, 0.9391], ["O", 0.3399, 0.2039, 0.9666], ["Sr", 0.4369, 0.6556, 0.8857], ["O", 0.1558, 0.331, 0.5829], ["Sr", 0.4933, 0.5445, 0.6751], ["Sr", 0.6644, 0.0278, 0.6761], ["O", 0.2995, 0.5139, 0.645], ["O", 0.8515, 0.2612, 0.6497], ["O", 0.6205, 0.2918, 0.5803], ["O", 0.5713, 0.1962, 0.7002], ["Sr", 0.7493, 0.7071, 0.7583], ["Sr", 0.4186, 0.0867, 0.9378], ["Sr", 0.0184, 0.6961, 0.7249], ["Sr", 0.8005, 0.3611, 0.6101], ["O", 0.0044, 0.4924, 0.9653], ["O", 0.5029, 0.6541, 0.7779], ["Sr", 0.7817, 0.0522, 0.7406], ["Sr", 0.1438, 0.1247, 0.7222], ["O", 0.1767, 0.8419, 0.58], ["O", 0.1781, 0.5203, 0.8945], ["O", 0.801, 0.9861, 0.9182], ["Sr", 0.15, 0.5221, 0.6087], ["O", 0.6779, 0.154, 0.924], ["O", 0.9025, 0.2166, 0.8572], ["O", 0.811, 0.1726, 0.5816], ["Sr", 0.1118, 0.0121, 0.7887], ["O", 0.4535, 0.9538, 0.6446], ["O", 0.4994, 0.5052, 0.5827], ["O", 0.0103, 0.9818, 0.5825], ["O", 0.6262, 0.312, 0.9683], ["Ta", 0.4511, 0.2462, 0.8621], ["O", 0.1831, 0.8448, 0.9635], ["Sr", 0.8703, 0.0451, 0.6111], ["O", 0.699, 0.0915, 0.7847], ["Sr", 0.3352, 0.3252, 0.6112], ["O", 0.4915, 0.8562, 0.9192], ["Sr", 0.1456, 0.6876, 0.7915], ["O", 0.7991, 0.6277, 0.9666], ["O", 0.6462, 0.7879, 0.6558], ["Sr", 0.4469, 0.476, 0.9535], ["O", 0.559, 0.8833, 0.7192], ["O", 0.003, 0.0143, 0.9659], ["O", 0.0284, 0.553, 0.6895], ["Sr", 0.3971, 0.1327, 0.6646], ["Sr", 0.781, 0.544, 0.8143], ["O", 0.1926, 0.355, 0.9678], ["Sr", 0.4051, 0.4106, 0.7948], ["O", 0.5608, 0.3954, 0.6465], ["Sr", 0.4157, 0.0259, 0.598], ["O", 0.9071, 0.8533, 0.6313], ["O", 0.0263, 0.6732, 0.6268], ["O", 0.1841, 0.9331, 0.6978], ["O", 0.4868, 0.8397, 0.8535], ["O", 0.9799, 0.4921, 0.5794], ["Sr", 0.1467, 0.2607, 0.8573], ["O", 0.1494, 0.258, 0.8087], ["Sr", 0.9207, 0.2581, 0.8099], ["Sr", 0.6861, 0.6328, 0.6143], ["Ta", 0.6532, 0.9807, 0.9412], ["O", 0.3378, 0.9156, 0.8074], ["O", 0.6751, 0.8409, 0.9667]]}, "definitions": "The barrier for holes is the channel's valence edge less the insulator's, and that for electrons is the insulator's conduction edge less the channel's. By our own rule, the glass's valence edge passes over one filled level for every 20 anions, which in oxides usually puts it 0.2 to 0.7 eV under the highest, and with nitrogen can put it further. Its conduction edge passes over up to as many empty levels that are spread over fewer than ten atoms.", "run_times": ["r²SCAN and HSE06 on the channel's crystal (8 atoms): 8 s on 16 vCPUs (Intel Xeon).", "melt, quench and vibrations of the glass with PET-MAD, 6 runs (96 atoms): 1,428 to 1,767 s each on 4 vCPUs (AMD EPYC).", "r²SCAN relaxation of the glass in the DFT code, 6 runs (96 atoms): 435 to 819 s each on 16 vCPUs (Intel Xeon).", "levels of the glass in the DFT code, once with HSE06 and twice with dielectric-dependent PBE0, 6 runs (96 atoms): 365 to 717 s each on 16 vCPUs (Intel Xeon).", "melt and quench of the insulator on the channel with PET-MAD, 10 runs (272 atoms): 841 to 1,869 s each on 16 vCPUs (AMD EPYC, Intel Xeon).", "r²SCAN relaxation of the stack in the DFT code, 10 runs (368 atoms): 264 to 881 s each on 16 vCPUs (Intel Xeon)."]}